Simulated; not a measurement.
{"formula": "Ba2ZnO3", "space_group": "C2/c", "property": "point defect", "of": {"defect": "Eu on Ba's site", "site": ["Ba", "8f", 0.2409, 0.1037, 0.925]}, "method": {"name": "HSE06 supercell at one k-point, with the atoms held where r²SCAN left them after a search in PBEsol, and corrected for its size", "program": "VASP 6.6.1, with our DFT code for the band gap and the permittivities, and pydefect 0.10.1 for the correction", "known_error": "Levels of a 4f shell weren't checked against measurement, but in r²SCAN Eu's lay 1.1 and 2.9 eV nearer the valence band, in two crystals, than an empirical model of spectra puts them."}, "notes": ["Where Eu has a partly filled d or f shell, its levels are less sure, since its structures and spins are r²SCAN's, and a hybrid too can misplace such a shell. Spin–orbit coupling is left out, though it is strong in the f shell of Eu.", "Each charge's spin was set by Hund's rule. Only the nearest neighbours are listed, so longer bonds may be left out.", "The remaining notes are on the crystal's structure and ground state.", "The gap in r²SCAN is typically 20 to 30% too narrow, by our tests."], "caution": "Some of these results are doubtful; see the notes after them.", "structure": {"cell": {"a": 5.849, "b": 11.374, "c": 12.585, "beta": 93.29}, "sites": [["Ba", "8f", 0.2336, 0.2051, 0.3474], ["Ba", "8f", 0.2409, 0.1037, 0.925], ["Zn", "8f", 0.2294, 0.4983, 0.8362], ["O", "4e", 0, 0.003, 0.25], ["O", "4e", 0, 0.4063, 0.25], ["O", "8f", 0.1818, 0.3297, 0.8669], ["O", "8f", 0.2271, 0.0985, 0.5352]], "relaxed_in": "r²SCAN", "starting_structure": "a measured one from the Crystallography Open Database"}, "values": {"host_band_gap_eV": 4.41, "stable_charges": [1, 0], "transition_levels": [{"charges": "+1/0", "above_valence_band_eV": 2.45, "below_conduction_band_eV": 1.96}]}, "ground_state": {"method": "r²SCAN", "program": "our DFT code", "energy_above_hull_meV_per_atom": 0, "magnetic_order": "none"}, "notes_on_the_results": {"notes": ["Charges from +3 to −1 were calculated, in a supercell of 72 atoms whose images lie 10.5 Å apart. There, at one mean-value k-point, away from Γ, VASP relaxed 18 defect structures with PBEsol, and then, with r²SCAN, the best at each charge that the defect held. A relaxation stops, often at its first step in the second functional, once it is predicted to gain under 4 meV more in the first or 8 meV in the second, and that gain is counted. One that runs out of steps may have up to 50 meV left. The size correction (after Kumagai and Oba) uses a static permittivity of 17 to 22 by axis. Of two sites it is on the one that is lowest at a charge of +1, by 0.23 eV in PBEsol. Its other charges were started only there, and on another site its levels may differ.", "VASP then ran HSE06 on two of the defect's structures and on the perfect cell, with the atoms held. Those are the states that were stable in r²SCAN or might become so, and the hybrid hasn't tested any other charge. The valence-band top is the perfect cell's highest level, moved by r²SCAN's step from its k-point to the true top, and the gap of 4.4 eV is HSE06's by our DFT code.", "As the Fermi level rises through the gap, the defect's charge goes from +1 to 0. (+1/0) lies 2.45 eV above the valence-band top and 1.96 eV below the conduction-band bottom. No negative state was found to be stable in the gap.", "Counting from the valence-band top, the study from r²SCAN's energies, in the same gap, has (+1/0) at 2.41 eV.", "At a charge of +1, with six unpaired electrons and 98% of the atoms' spin on one Eu, it has 6 O at 2.36 to 2.63 Å and 1 Zn at 3.13 Å, where Ba had 7 O at 2.69 to 3.12 Å and 1 Zn at 3.22 Å (of which 1 O is now 3.38 Å away). At a charge of 0, with seven unpaired electrons and 99% of the atoms' spin on one Eu, it has 7 O at 2.54 to 3.32 Å and 1 Zn at 3.16 Å, where Ba had 7 O at 2.69 to 3.12 Å and 1 Zn at 3.22 Å.", "HSE06 often makes so wide a gap too narrow, by a few tenths of an eV or, in the widest, by over 2 eV, so levels may lie further from one edge or both than is given, and one just inside the true gap may be missed."]}, "run_times": {"this_property": ["Our DFT code, r²SCAN single point (24 atoms, 24 k-points): 13 s on 4 vCPUs (AMD EPYC).", "Our DFT code, HSE06 single point with band energies (24 atoms, 20 k-points, bands at 1 k-point): 2.6 min on 16 vCPUs (AMD EPYC).", "Our DFT code, r²SCAN single point with band energies (24 atoms, 50 k-points, bands at 4 k-points): 10 s on 16 vCPUs (AMD EPYC).", "Our DFT code, r²SCAN DFPT Γ-point phonons, permittivity and Born charges with their ground state (24 atoms, 24 k-points, further k-points of its own for the field's response): 72 s on 16 vCPUs (AMD EPYC).", "pydefect, finite-size charge corrections, 20 runs: 2 to 3 s each on 4 vCPUs, summing to 42 s.", "Its runs, timed or not, include those on the perfect crystal, and the semilocal search for the defect's structures."]}}